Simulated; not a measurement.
{"formula": "Ag2AuF6", "space_group": "C2/c", "property": "Mössbauer parameters", "of": {"nucleus": "197Au"}, "method": {"name": "r²SCAN", "program": "dft", "known_error": "Those of linear gold(I) were 11 to 38% too small, and those of square-planar gold(III) up to 1.9 mm/s off, most of all where the measured one is near zero. These runs use the DFT code's usual PAW data, as the ground state did."}, "notes": ["The hyperfine field rests on the calculated magnetic order, leaves out its orbital and dipolar parts, which can be as large, and isn't given as a value. It has hardly been tested at this nucleus, and may be several times off.", "Spin–orbit coupling is left out, which can move the gradients at and beside Au. In our tests it moved some heavy elements' by next to nothing, and Bi's in Bi₂Se₃ by over half.", "The gradients are those of the magnetic state, whose order, uneven filling of the orbitals or slight distortion can give a site a gradient or an asymmetry that the structure's symmetry forbids.", "The remaining notes are on the crystal's structure and ground state.", "Without a U, r²SCAN can turn an insulating oxide or halide with moments into a metal.", "r²SCAN can give a metal moments that are too large, or that the real one lacks, and can choose the wrong order."], "caution": "The crystal's structure or ground state is in some doubt; see the notes after the results.", "structure": {"cell": {"a": 9.197, "b": 14.345, "c": 4.325, "beta": 85.42}, "sites": [["Ag", "8f", 0.1447, 0.0963, 0.4823], ["Au", "4e", 0, 0.3527, 0.25], ["F", "8f", 0.1131, 0.2601, 0.4467], ["F", "8f", 0.1186, 0.4425, 0.4507], ["F", "8f", 0.1167, 0.0854, 0.9877]], "relaxed_in": "r²SCAN", "starting_structure": "a calculated one from the Alexandria database"}, "values": {"sites": {"Au": {"isomer_shift_mm_per_s": null, "quadrupole_splitting_mm_per_s": -1.3, "Vzz_1e21_V_per_m2": -11.6, "asymmetry": 0.58, "Vzz_axis": "at 88° to its shortest bond (to F)", "contact_hyperfine_field_T": null}}}, "ground_state": {"method": "r²SCAN", "program": "dft", "energy_above_hull_meV_per_atom": 70, "magnetic_order": "antiferromagnetic", "kind_of_order_is_decided_in_this_method": false}, "notes_on_the_results": {"notes": ["The parameters are for atoms at rest. Velocities are for the γ ray of 77.3 keV. The splitting has the sign of eQVzz, for the ground level's tabulated quadrupole moment Q of +547 mb (Stone, IAEA, INDC(NDS)-0833, 2021).", "At Au the isomer shift comes out as −0.23 mm/s.", "At Au the calculation gives a contact hyperfine field of size 1.6 T.", "By Löwdin's projections in the DFT code, Au's d orbitals hold 8.83 electrons, and dxy + dx²−y² − (dxz + dyz)/2 − dz² is −0.87, with z along the axis of Vzz. These counts move charge from anions to cations, so they compare only between sites with like neighbours, and to about 0.03 electron. A positive imbalance makes Vzz more positive, but uneven p orbitals, which aren't counted, often outweigh it.", "The isomer shift is against a source in Pt, from the density at the nucleus by a straight line that is fitted to the measured shifts of 12 sites. It misses those by nearly a fifth of their range, so the shift isn't given as a value.", "The remaining notes are on the crystal's structure and ground state.", "The magnetic order is undecided, since the lowest states are too close to rank with confidence."]}, "run_times": {"this_property": ["r²SCAN single point with electric field gradients (18 atoms, 660 k-points, spin-polarised): 2.6 min on 16 vCPUs (Intel Xeon).", "r²SCAN single point with electric field gradients on a coarser k-mesh as a check (18 atoms, 360 k-points, spin-polarised): 78 s on 16 vCPUs (Intel Xeon).", "r²SCAN single point (18 atoms, 360 k-points, spin-polarised): 2.1 min on 16 vCPUs (AMD EPYC).", "Together these used 96 vCPU-minutes."]}}